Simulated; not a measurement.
{"formula": "Hf2Co3Ir", "space_group": "R-3m", "property": "Mössbauer parameters", "of": {"nucleus": "193Ir"}, "method": {"name": "r²SCAN", "program": "dft", "known_error": "These runs use the DFT code's usual PAW data, as the ground state did."}, "notes": ["The hyperfine field rests on the calculated magnetic order, leaves out its orbital and dipolar parts, which can be as large, and isn't given as a value. It has hardly been tested at this nucleus, and may be several times off.", "Spin–orbit coupling is left out, which can move the gradients at and beside Hf and Ir. In our tests it moved some heavy elements' by next to nothing, and Bi's in Bi₂Se₃ by over half.", "The gradients are those of the magnetic state, whose order, uneven filling of the orbitals or slight distortion can give a site a gradient or an asymmetry that the structure's symmetry forbids.", "The remaining notes are on the crystal's structure and ground state.", "r²SCAN puts the magnetic metals Cr, Fe and Co too low in energy beside many of their compounds, so one that has been made can seem unstable, most of all where that element is among its competing phases.", "r²SCAN can give a metal moments that are too large, or that the real one lacks, and can choose the wrong order."], "structure": {"cell": {"a": 4.791, "c": 13.214}, "sites": [["Hf", "6c", 0, 0, 0.386], ["Co", "9d", 0.5, 0, 0.5], ["Ir", "3a", 0, 0, 0]], "relaxed_in": "r²SCAN", "starting_structure": "a calculated one from the Alexandria database"}, "values": {"sites": {"Ir": {"isomer_shift_mm_per_s": 1.49, "quadrupole_splitting_mm_per_s": -3.41, "Vzz_1e21_V_per_m2": -22.1, "asymmetry": 0, "Vzz_axis": "along c", "contact_hyperfine_field_T": null}}}, "ground_state": {"method": "r²SCAN", "program": "dft", "energy_above_hull_meV_per_atom": 36, "magnetic_order": "ferromagnetic"}, "notes_on_the_results": {"notes": ["The parameters are for atoms at rest. Velocities are for the γ ray of 73 keV. The splitting has the sign of eQVzz, for the ground level's tabulated quadrupole moment Q of +751 mb (Stone, IAEA, INDC(NDS)-0833, 2021).", "At Ir the calculation gives a contact hyperfine field of −25.3 T, counted as positive along the crystal's net spin moment.", "By Löwdin's projections in the DFT code, Ir's d orbitals hold 8.03 electrons, and dxy + dx²−y² − (dxz + dyz)/2 − dz² is +0.05, with z along the axis of Vzz. These counts move charge from anions to cations, so they compare only between sites with like neighbours, and to about 0.03 electron. A positive imbalance makes Vzz more positive, but uneven p orbitals, which aren't counted, often outweigh it.", "The isomer shift is against Ir metal, from the density at the nucleus by a straight line that is fitted to the measured shifts of 7 sites. So few sites make the known error itself unsure, and five of them are complex ions, which we calculated in salts of our own choice."]}, "run_times": {"this_property": ["r²SCAN single point with electric field gradients (6 atoms, 17×17×17 k-mesh, spin-polarised): 2.1 min on 16 vCPUs (Intel Xeon).", "r²SCAN single point with electric field gradients on a coarser k-mesh as a check (6 atoms, 13×13×13 k-mesh, spin-polarised): 1.8 min on 4 vCPUs (Intel Xeon).", "r²SCAN single point (6 atoms, 1,296 k-points, spin-polarised): 1.8 min on 4 vCPUs (AMD EPYC).", "Together these used 48 vCPU-minutes."]}}